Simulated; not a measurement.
{"material": "amorphous SiO₂/largely crystalline HfO₂ with an oxide layer of 75% Mg and 25% V", "family": "dipole layers between amorphous silica and largely crystalline hafnia", "design": {"dopant": "V", "codopant": "Mg", "share": 75}, "added_cations_1e14_per_cm2": {"Mg": 5.44, "V": 1.81}, "method": "Learned potentials made this structure. NEP89 quenched the two films, and PET-MAD relaxed them, and then, with every mass set to 25 u, melted the middle of the stack at 5000 K, held it at 3200 K for 4.5 ps, cooled it to 1400 K in 9 ps and then to 100 K, and relaxed it. r²SCAN at 500 eV (PAW, Γ point, dipole correction) then relaxed it for up to 12 steps, towards 0.12 eV/Å. Atoms tagged 0 stayed where the potentials put them, and those tagged 2 moved as one body. The undoped stacks' and crystalline oxides' values were calculated beforehand in the DFT code, with the same PAW files. A threshold shift is the vacuum step of a blank, which is the same stack with a layer of HfO₂, less this stack's.", "check_against_measurements": "This method missed its check: for six elements, differences between mean shifts were 0.32 V off, where 0.25 was allowed and predicting no change gives 0.44. That supports a large change's direction, and not its size. The other quantities are unchecked. No measured shift was compared for V.", "limits": "There is no silicon channel, gate metal or fixed charge, and the layer was put at the interface by hand. The potentials have no explicit long-range electrostatics. PET-MAD's energies favour large dipoles more than r²SCAN's do, so it probably exaggerates differences between layers. The slab's free faces can set its gap. The melt's height is fixed by an assumed volume for each oxide, which the added thickness mostly repeats.", "note": "This is one small glass. Its step scatters from glass to glass by 0.6 to 1.2 V, depending on the layer, so only the mean of many is a prediction. A state's shares are as the DFT code divides it among the atoms, and another division would give other shares.", "zero_of_the_shifts": "The blank only adds HfO₂ to HfO₂, which should shift nothing, yet its vacuum step lies 0.26 ± 0.05 V from that of the stack with no layer, for an unknown cause. So the zero of these shifts is unsure by about that much, and those from the blank were mostly more negative than the measured ones.", "threshold_shift_of_all_cells_V": {"mean": -0.298, "standard_error": 0.081, "cells": 127, "mean_from_the_stack_with_no_layer": -0.029}, "r2SCAN": {"vacuum_step_hafnia_less_silica_eV": 0.097, "slab_gap_eV": 1.234, "highest_filled_state_shares": {"O": 0.95, "Si": 0.0, "Hf": 0.03, "Mg": 0.01, "V": 0.01}, "lowest_empty_state_shares": {"O": 0.27, "Si": 0.01, "Hf": 0.02, "Mg": 0.0, "V": 0.7}, "threshold_shift_V": -0.55, "largest_force_left_eV_per_angstrom": 0.102, "dopants": {"Mg": {"effective_coordination_number": 4.18, "oxygen_bond_angstrom": 2.048, "share_of_its_oxygens_on_Si": 0.41, "share_of_its_oxygens_on_Hf": 0.82}, "V": {"effective_coordination_number": 3.94, "oxygen_bond_angstrom": 1.727, "share_of_its_oxygens_on_Si": 0.38, "share_of_its_oxygens_on_Hf": 0.5}}, "Si_O_Si_bridges": 41, "oxygens_on_one_Si": 14, "O_O_bonds": 0}, "structure_from_the_learned_potentials": {"cell_angstrom": [10.5, 10.5, 29.0], "elements": "O O Si Si Si O O O Si O O Si O O Si O Si O Si Si O O O O O Si O Si O O O O Si O Si Si O O Si O O O O Si O O O O O O Si O O Si O O O O O O Si O Si O Si Si O O O Si Si O O O O O O O Hf O O Hf O Hf O Hf Hf O Hf O Hf Hf O O Hf O O O Hf O O O O O O Hf O O Hf O O Hf O O Hf O Hf O Hf O Hf Hf Hf O Hf O Hf O O O Hf O O O O O O O O O Hf O O Hf Mg Mg O O O V O Mg Mg O Mg O O O O O Mg O V", "tags": "1110001110011001101110100001111000000010001001111010111100111110101110002211112111212211122112112221222112211121111121111221221112121211221111121111111111111111111", "positions_angstrom": [[6.448, 0.91, 10.752], [9.04, 1.332, 10.973], [0.725, 8.302, 10.0], [5.177, 0.056, 7.074], [10.236, 8.836, 7.46], [8.065, 0.122, 8.774], [0.801, 3.929, 15.128], [1.242, 0.923, 15.585], [4.6, 0.41, 13.268], [1.141, 4.42, 7.854], [4.697, 5.555, 5.894], [10.06, 3.594, 14.115], [10.269, 3.799, 10.52], [2.021, 5.082, 5.489], [1.091, 3.98, 6.288], [1.939, 9.376, 10.086], [5.011, 7.934, 12.106], [6.965, 6.523, 7.037], [7.939, 0.302, 10.375], [4.745, 4.046, 9.531], [1.154, 6.62, 9.518], [5.476, 10.496, 8.637], [8.117, 6.985, 9.393], [4.266, 1.364, 6.675], [8.49, 2.088, 7.045], [3.159, 6.142, 6.02], [2.283, 10.496, 5.704], [5.109, 1.018, 9.825], [10.485, 7.819, 11.339], [10.438, 2.699, 12.82], [5.396, 4.106, 11.046], [9.384, 10.019, 6.664], [2.674, 8.983, 6.218], [4.204, 9.258, 6.795], [2.622, 1.268, 6.688], [8.585, 3.684, 6.701], [8.774, 4.814, 7.881], [2.877, 6.382, 7.607], [2.161, 0.513, 9.84], [6.706, 0.15, 6.468], [2.934, 7.616, 5.336], [1.292, 8.655, 7.049], [1.11, 1.423, 10.676], [8.154, 0.487, 7.195], [1.854, 2.555, 6.109], [8.037, 9.258, 10.966], [3.201, 4.678, 9.564], [6.405, 2.095, 16.284], [5.881, 4.141, 13.786], [9.471, 7.399, 7.268], [2.917, 5.887, 12.741], [7.084, 4.106, 6.11], [5.908, 7.795, 10.751], [10.333, 2.358, 11.194], [4.828, 2.475, 9.194], [3.278, 0.28, 14.151], [10.009, 3.853, 5.854], [5.543, 4.683, 8.257], [8.832, 7.682, 13.921], [7.958, 6.582, 11.817], [7.528, 7.733, 10.7], [9.083, 4.936, 13.671], [2.024, 10.147, 14.989], [2.164, 1.002, 8.247], [4.93, 3.598, 12.572], [2.068, 5.464, 8.67], [6.993, 9.917, 16.701], [3.66, 0.652, 10.461], [3.47, 4.368, 12.643], [8.352, 6.4, 7.9], [6.032, 5.204, 6.784], [10.206, 9.215, 9.041], [9.452, 3.336, 22.02], [1.946, 10.196, 21.401], [10.115, 1.757, 20.232], [5.099, 7.883, 16.143], [9.09, 8.717, 16.742], [5.31, 9.264, 18.965], [3.389, 8.596, 21.85], [10.149, 0.685, 17.885], [7.545, 6.918, 18.184], [1.149, 6.887, 19.452], [10.031, 8.68, 23.664], [5.971, 3.772, 20.86], [1.977, 1.601, 23.326], [3.158, 1.56, 21.663], [5.003, 6.262, 15.13], [5.002, 5.665, 20.767], [0.249, 2.293, 16.576], [4.206, 3.378, 21.816], [8.764, 1.417, 21.815], [0.765, 0.065, 19.713], [2.348, 6.875, 17.696], [6.888, 4.752, 22.56], [6.103, 0.046, 20.561], [2.941, 8.131, 19.859], [9.843, 7.03, 21.779], [7.29, 7.743, 23.591], [6.014, 6.616, 22.639], [1.137, 9.388, 13.834], [9.957, 10.171, 21.524], [1.582, 3.552, 21.526], [2.058, 8.648, 23.48], [9.95, 3.508, 18.028], [0.626, 6.875, 15.179], [0.703, 6.922, 23.24], [1.8, 6.812, 21.541], [1.959, 2.88, 17.714], [6.27, 7.551, 19.604], [2.107, 1.789, 19.913], [1.969, 5.027, 23.549], [3.435, 1.501, 18.333], [4.58, 1.32, 19.927], [3.649, 7.054, 11.84], [8.549, 9.962, 18.183], [10.393, 6.348, 17.906], [8.797, 5.24, 21.781], [2.388, 5.002, 19.666], [0.752, 3.407, 19.589], [0.2, 8.725, 19.136], [3.931, 5.145, 18.345], [3.1, 5.172, 21.84], [0.589, 3.384, 23.22], [7.27, 0.955, 18.913], [8.459, 8.539, 22.186], [9.973, 1.419, 23.508], [3.644, 8.573, 17.828], [10.211, 5.158, 20.121], [4.401, 0.378, 16.855], [7.456, 10.333, 22.184], [0.373, 7.669, 13.475], [9.993, 5.21, 23.561], [5.866, 0.286, 14.31], [5.474, 8.388, 21.402], [7.497, 6.846, 21.172], [2.471, 10.294, 18.477], [4.019, 6.763, 22.901], [4.385, 0.02, 22.088], [4.743, 9.527, 12.384], [7.769, 9.104, 19.925], [8.752, 5.261, 18.344], [6.856, 2.039, 21.301], [5.13, 3.586, 18.82], [0.765, 10.269, 23.114], [6.929, 2.765, 18.148], [0.386, 7.958, 16.802], [3.169, 6.371, 14.271], [5.816, 7.167, 13.32], [7.125, 6.153, 15.16], [5.906, 0.519, 16.035], [4.844, 6.821, 18.391], [7.278, 3.64, 15.292], [0.021, 5.625, 11.001], [3.904, 5.011, 16.359], [1.924, 5.553, 15.768], [1.313, 5.97, 12.516], [4.71, 1.949, 12.655], [7.693, 4.408, 19.937], [9.129, 2.731, 15.154], [7.578, 4.294, 17.092], [7.323, 7.858, 16.42], [2.326, 9.06, 16.16], [7.926, 6.33, 13.588]]}, "structure_after_r2SCAN": {"cell_angstrom": [10.5, 10.5, 29.0], "elements": "O O Si Si Si O O O Si O O Si O O Si O Si O Si Si O O O O O Si O Si O O O O Si O Si Si O O Si O O O O Si O O O O O O Si O O Si O O O O O O Si O Si O Si Si O O O Si Si O O O O O O O Hf O O Hf O Hf O Hf Hf O Hf O Hf Hf O O Hf O O O Hf O O O O O O Hf O O Hf O O Hf O O Hf O Hf O Hf O Hf Hf Hf O Hf O Hf O O O Hf O O O O O O O O O Hf O O Hf Mg Mg O O O V O Mg Mg O Mg O O O O O Mg O V", "tags": "1110001110011001101110100001111000000010001001111010111100111110101110002211112111212211122112112221222112211121111121111221221112121211221111121111111111111111111", "positions_angstrom": [[6.452, 0.911, 10.744], [9.046, 1.339, 10.96], [0.731, 8.296, 9.988], [5.177, 0.056, 7.074], [10.236, 8.836, 7.46], [8.065, 0.122, 8.774], [0.806, 3.992, 15.057], [1.232, 0.988, 15.458], [4.626, 0.416, 13.231], [1.141, 4.42, 7.854], [4.697, 5.555, 5.894], [10.067, 3.64, 14.061], [10.268, 3.805, 10.474], [2.021, 5.082, 5.489], [1.091, 3.98, 6.288], [1.94, 9.374, 10.071], [5.034, 7.937, 12.053], [6.965, 6.523, 7.037], [7.944, 0.308, 10.376], [4.743, 4.043, 9.526], [1.155, 6.623, 9.501], [5.476, 10.496, 8.637], [8.127, 7.009, 9.368], [4.266, 1.364, 6.675], [8.49, 2.088, 7.045], [3.159, 6.142, 6.02], [2.283, 10.496, 5.704], [5.108, 1.018, 9.826], [10.466, 7.817, 11.309], [10.446, 2.729, 12.779], [5.398, 4.116, 11.026], [9.384, 10.019, 6.664], [2.674, 8.983, 6.218], [4.204, 9.258, 6.795], [2.622, 1.268, 6.688], [8.585, 3.684, 6.701], [8.774, 4.814, 7.881], [2.877, 6.382, 7.607], [2.159, 0.512, 9.838], [6.706, 0.15, 6.468], [2.934, 7.616, 5.336], [1.292, 8.655, 7.049], [1.11, 1.431, 10.655], [8.154, 0.487, 7.195], [1.854, 2.555, 6.109], [8.05, 9.269, 10.962], [3.199, 4.665, 9.545], [6.449, 2.114, 16.24], [5.912, 4.142, 13.739], [9.471, 7.399, 7.268], [2.93, 5.905, 12.704], [7.084, 4.106, 6.11], [5.922, 7.818, 10.694], [10.336, 2.372, 11.167], [4.829, 2.472, 9.188], [3.298, 0.28, 14.096], [10.009, 3.853, 5.854], [5.543, 4.683, 8.257], [8.82, 7.7, 13.88], [7.985, 6.588, 11.76], [7.539, 7.746, 10.679], [9.093, 4.974, 13.592], [2.014, 10.194, 14.913], [2.164, 1.002, 8.247], [4.938, 3.606, 12.552], [2.068, 5.464, 8.67], [7.017, 9.955, 16.686], [3.66, 0.645, 10.452], [3.481, 4.382, 12.629], [8.352, 6.4, 7.9], [6.032, 5.204, 6.784], [10.206, 9.215, 9.041], [9.459, 3.406, 21.93], [1.953, 10.267, 21.311], [10.164, 1.834, 20.157], [5.119, 7.972, 16.045], [9.124, 8.776, 16.638], [5.318, 9.329, 18.886], [3.396, 8.667, 21.76], [10.182, 0.743, 17.8], [7.564, 6.985, 18.1], [1.133, 6.955, 19.371], [10.037, 8.75, 23.575], [5.986, 3.836, 20.796], [1.984, 1.672, 23.236], [3.164, 1.63, 21.573], [5.016, 6.326, 15.103], [5.005, 5.734, 20.651], [0.255, 2.333, 16.514], [4.213, 3.449, 21.726], [8.77, 1.487, 21.726], [0.801, 0.147, 19.621], [2.35, 6.943, 17.614], [6.894, 4.823, 22.471], [6.115, 0.102, 20.488], [2.935, 8.202, 19.768], [9.85, 7.1, 21.689], [7.296, 7.813, 23.501], [6.021, 6.687, 22.55], [1.134, 9.418, 13.758], [9.964, 10.242, 21.435], [1.588, 3.622, 21.437], [2.064, 8.718, 23.39], [9.942, 3.555, 17.952], [0.636, 6.908, 15.116], [0.71, 6.993, 23.15], [1.807, 6.882, 21.451], [1.964, 2.952, 17.612], [6.272, 7.606, 19.521], [2.142, 1.886, 19.813], [1.976, 5.097, 23.459], [3.475, 1.606, 18.254], [4.6, 1.379, 19.847], [3.682, 7.044, 11.782], [8.606, 9.977, 18.134], [10.406, 6.398, 17.818], [8.803, 5.31, 21.691], [2.389, 5.083, 19.584], [0.768, 3.488, 19.5], [0.182, 8.813, 19.035], [3.95, 5.222, 18.295], [3.107, 5.243, 21.751], [0.596, 3.455, 23.131], [7.351, 0.998, 18.872], [8.466, 8.61, 22.096], [9.979, 1.49, 23.418], [3.647, 8.652, 17.767], [10.214, 5.232, 20.033], [4.42, 0.44, 16.78], [7.463, 10.403, 22.094], [0.369, 7.701, 13.431], [10.0, 5.281, 23.471], [5.905, 0.312, 14.258], [5.48, 8.458, 21.313], [7.497, 6.906, 21.088], [2.512, 10.389, 18.403], [4.025, 6.833, 22.811], [4.391, 0.091, 21.998], [4.766, 9.523, 12.351], [7.773, 9.136, 19.856], [8.757, 5.315, 18.26], [6.858, 2.11, 21.22], [5.122, 3.624, 18.731], [0.771, 10.34, 23.024], [6.97, 2.808, 18.104], [0.42, 8.021, 16.727], [3.188, 6.426, 14.217], [5.864, 7.176, 13.259], [7.135, 6.17, 15.128], [5.939, 0.544, 15.989], [4.864, 6.894, 18.282], [7.286, 3.654, 15.231], [-0.026, 5.629, 11.01], [3.934, 5.074, 16.309], [1.933, 5.595, 15.736], [1.329, 5.995, 12.472], [4.712, 1.958, 12.612], [7.693, 4.473, 19.847], [9.136, 2.772, 15.091], [7.573, 4.346, 17.016], [7.363, 7.914, 16.341], [2.305, 9.125, 16.097], [7.906, 6.361, 13.547]]}, "run_times": ["melt and quench of 2 cells with the learned potential PET-MAD, 64 runs (163 atoms): 3,228 to 6,364 s each on 4 vCPUs (AMD EPYC, Intel Xeon).", "r²SCAN relaxation, 128 runs (163 atoms): 107 to 753 s each on 16 vCPUs (AMD EPYC, Intel Xeon).", "HSE06 single point, 4 runs (163 atoms): 547 to 902 s each on 16 vCPUs (AMD EPYC, Intel Xeon)."]}